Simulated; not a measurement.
{"formula": "HoCuS2", "space_group": "Pnma", "property": "point defect", "of": {"defect": "F on S's site", "site": ["S", "4c", 0.2965, 0.25, 0.258]}, "method": {"name": "r²SCAN supercell at one k-point, searched from several starting structures in PBEsol, corrected for its size, and set against HSE06's band edges", "program": "VASP 6.6.1, with our DFT code for the band edges and the permittivity, and pydefect 0.10.1 for the correction"}, "notes": ["Charges from +1 to −1 were calculated, in a supercell of 64 atoms whose images lie 10.0 Å apart. There, at one mean-value k-point, away from Γ, VASP relaxed twelve defect structures with PBEsol, and then, with r²SCAN, the best at each charge that the defect held. A relaxation stops, often at its first step in the second functional, once it is predicted to gain under 4 meV more in the first or 8 meV in the second, and that gain is counted. One that runs out of steps may have up to 50 meV left. The size correction (after Kumagai and Oba) uses a static permittivity of 13.4 to 16.3 by axis. Of two sites it is on the one that is lowest at a charge of +1, by 0.39 eV in PBEsol. Its other charges were started only there, and on another site its levels may differ.", "Aligned by the mean electrostatic potential, HSE06's valence-band top lies 0.63 eV below r²SCAN's, and its conduction-band bottom 0.09 eV above r²SCAN's, whose gap is 1.90 eV with the supercell's settings. The 4f electrons of Ho are held in the core, so any band edge, level or trapping that they would bring is left out. Unless it is said below, a deep level stays put while those edges move, so its depth changes by that edge's shift.", "F₂ is taken as no richer than at 1000 K and 1 bar, and all else is at 0 K.", "The remaining notes are on the crystal's structure and ground state.", "Ho is calculated as trivalent, with its 4f electrons held in the core, so their moment and levels are left out. Its PAW file is pslibrary's, regenerated with an added f projector that was set by agreement with VASP.", "r²SCAN puts Cu's and Ag's filled d levels too high, so such a compound's gap is typically 0.6 to 1.1 eV too narrow, and can close."], "caution": "Some of these results are doubtful; see the notes after them.", "structure": {"cell": {"a": 13.345, "b": 3.925, "c": 6.225}, "sites": [["Ho", "4c", 0.1342, 0.25, 0.0009], ["Cu", "4c", 0.4562, 0.25, 0.1225], ["S", "4c", 0.2965, 0.25, 0.258], ["S", "4c", 0.4606, 0.25, 0.7452]], "relaxed_in": "r²SCAN", "starting_structure": "a measured one from the Crystallography Open Database"}, "values": {"host_band_gap_eV": 2.63, "stable_charges": [1, -1], "transition_levels": [{"charges": "+1/-1", "above_valence_band_eV": 2.31, "below_conduction_band_eV": 0.31}], "formation_energy_with_fermi_level_at_valence_band_top_eV": {"+1": 0.26, "0": 2.76, "-1": 4.88}, "formation_energy_with_fermi_level_in_mid_gap_eV": 1.57, "growth_for_these_energies": {"favours_the_defect": "most", "chemical_potentials_from_elements_at_0_K_eV": {"F": -4.38, "S": -0.7}, "in_equilibrium_with": ["elemental Cu", "solid HoSF from the Materials Project"]}, "capture_of_a_carrier": {"charge_before": -1, "captures": "hole", "zero_phonon_line_eV": 2.12, "relaxation_energy_eV": 0.68, "mean_phonon_energy_meV": 24, "huang_rhys_factor": 28.3, "classical_barrier_to_nonradiative_capture_eV": 0.76, "emission_peak_if_radiative_eV": 1.44, "emission_width_at_300_K_eV": 0.46}}, "ground_state": {"method": "r²SCAN", "program": "our DFT code", "energy_above_hull_meV_per_atom": 0, "magnetic_order_without_4f_moments": "none"}, "notes_on_the_results": {"notes": ["The level (+1/−1) takes more than one electron at once (negative U), and there the charge 0 lies 0.19 eV higher.", "At a charge of +1, it has 2 Ho at 2.21 Å, where S had 1 Cu at 2.29 Å and 3 Ho at 2.64 to 2.69 Å (of which 1 Ho is now 3.42 Å away and 1 Cu is now 3.09 Å away), and lies 0.6 Å off the site, and one Cu atom has moved 0.8 Å away from the defect's site. At a charge of −1, it has 2 Ho at 2.15 to 2.21 Å, where S had 1 Cu at 2.29 Å and 3 Ho at 2.64 to 2.69 Å (of which 1 Ho is now 3.45 Å away and 1 Cu is now 3.12 Å away), and lies 1.1 Å off the site.", "At a charge of −1 the defect can capture a hole from the valence-band top, which frees 2.12 eV. The atoms then move, by 5.0 amu^½ Å in mass-weighted distance, and give 0.68 eV to phonons, so the emission peaks at 1.44 eV. Of that relaxation, 0.11 eV is the correction for the cell's size, mostly for the ions' polarisation beyond it. The motion and its forces are only those within the cell. By the forces that set off that motion, the phonons' mean energy is 24 meV, and so the Huang–Rhys factor is 28. That makes the band 0.30 eV wide at half its height in the cold, and 0.46 eV at 300 K. The two states' parabolas cross 0.76 eV up, which is the classical barrier to capture without light. Any error in HSE06's gap passes into these energies. This capture is at the level (0/−1), 2.12 eV above the valence-band top and 0.50 eV below the conduction-band bottom. That isn't among the levels above, since the state at a charge of 0 misses being stable by 0.19 eV where it comes nearest. In that state, with one unpaired electron and 67% of the atoms' spin on two Ho and one Cu, it has 2 Ho at 2.18 to 2.21 Å, where S had 1 Cu at 2.29 Å and 3 Ho at 2.64 to 2.69 Å (of which 1 Ho is now 3.34 Å away and 1 Cu is now 3.24 Å away), and lies 0.8 Å off the site. Stiff modes rule the phonons' mean energy, so the Huang–Rhys factor is a lower bound. In our tests in GaN, this method's emission peaks were 0.15 to 0.9 eV too low.", "Only the nearest neighbours are listed, so longer bonds may be left out. HSE06 often makes so wide a gap too narrow, by a few tenths of an eV or, in the widest, by over 2 eV, so levels may lie further from one edge or both than is given, and one just inside the true gap may be missed. The edges' error also passes into the formation energies of charged states, and of those with a shallow or localised carrier."], "on_the_method": {"known_error": "Twenty donors' levels were 0.15 eV from measured ones on average, but the seven deeper than 0.1 eV were 0.4 off and the worst 1.4; formation energies were 0.5 eV off for Schottky and Frenkel pairs, nearly all in halides, and a like calculation of neutral oxygen vacancies was 0.8 eV off."}}, "run_times": {"this_property": ["Our DFT code, r²SCAN single point (16 atoms, 30 k-points): 13 s on 4 vCPUs (AMD EPYC).", "Our DFT code, HSE06 single point with band energies (16 atoms, 30 k-points, bands at 4 k-points): 3.0 min on 16 vCPUs (AMD EPYC).", "Our DFT code, r²SCAN single point with band energies (16 atoms, 64 k-points, bands at 4 k-points): 20 s on 4 vCPUs (AMD EPYC).", "Our DFT code, r²SCAN DFPT Γ-point phonons, permittivity and Born charges with their ground state (16 atoms, 48 k-points, 384-point k-mesh for the field's response in a reduced basis): 8.2 min on 16 vCPUs (AMD EPYC).", "pydefect, finite-size charge corrections, 19 runs: 2 to 3 s each on 4 vCPUs (AMD EPYC), summing to 45 s.", "Its runs, timed or not, include those on the perfect crystal, and any on an element, but not those behind its hull of competing phases."]}}